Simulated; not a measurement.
{"formula": "Ru4PtGa5", "space_group": "P4/mmm", "property": "magnetic ground state among collinear orders", "method": {"name": "r²SCAN", "program": "dft", "known_error": "On metals with no moment on V to Ni or in an f shell in our tests, it told rightly whether a magnet has a net moment or is an antiferromagnet in 4 of 7, gave moments to 7 of 18 that have no magnetic order, and made weak magnets' moments several times too large. Its competing phases and elements may have used any of our builds. Put on one zero, their energies agreed within 0.13 meV per atom in nine of ten, but about one magnetic run in fifty ended in another state."}, "notes": ["The moments are spins alone, and a site's is that within a sphere whose radius is about 0.4 of its atom's shortest bond.", "A label such as Ru1 counts that element's sites, in the structure's order.", "The values with spin–orbit coupling rest on a further run, with no atom moved and the spins started along c. All the others leave it out."], "caution": "Some of these results are doubtful; see the notes after them.", "values": {"magnetic_order": "ferromagnetic", "kind_of_order_is_decided_in_this_method": false, "net_moment_μB_per_formula_unit": 0.35, "magnetisation_T": 0.03, "site_moments_μB": {"Ru1": 0.03, "Ru2": 0.14}, "spin_polarisation_at_fermi_level_percent": -13, "with_spin_orbit": {"sizes_of_spin_moments_μB": {"Ru": {"from": 0.03, "to": 0.13}}, "net_spin_moment_μB_per_formula_unit": 0.33}, "without_it_on_the_same_k_points": {"sizes_of_spin_moments_μB": {"Ru": {"from": 0.03, "to": 0.15}}, "net_spin_moment_μB_per_formula_unit": 0.37}, "list_of_orders": [{"order": "parallel spins", "energy_meV_per_magnetic_atom": -1.0}, {"order": "no moments", "energy_meV_per_magnetic_atom": 0}]}, "structure": {"cell": {"a": 3.027, "c": 14.947}, "sites": [["Ru", "2g", 0, 0, 0.2003], ["Ru", "2g", 0, 0, 0.4006], ["Pt", "1a", 0, 0, 0], ["Ga", "1d", 0.5, 0.5, 0.5], ["Ga", "2h", 0.5, 0.5, 0.109], ["Ga", "2h", 0.5, 0.5, 0.3027]], "relaxed_in": "r²SCAN", "starting_structure": "a calculated one from the Alexandria database"}, "ground_state": {"method": "r²SCAN", "program": "dft", "energy_above_hull_meV_per_atom": 37}, "notes_on_the_results": {"notes": ["By their coarse meshes of k-points, the list's energies can be several meV off.", "The polarisation is averaged over about 0.1 eV, and is negative since it favours the minority spin.", "The magnetic order is undecided, since the lowest states are too close to rank with confidence. One of them has no moments, and the values are for another. DFT often gives a metal weak moments that the real one lacks, so this one's may not be real.", "No state is clearly lower than this one, of those found from eight collinear starts. The list's distances and energies, per magnetic atom, are from rougher runs with fewer k-points, on the structure relaxed from parallel spins. With the full k-points, and relaxed only where that promised a gain, the best other state lies 1.1 meV per magnetic atom higher. One rougher run, whose opposed spins are slight within the atomic spheres, ended level with parallel spins, and isn't counted among the other states. The atoms that count as magnetic here are half of the Ru."]}}